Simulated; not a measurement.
{"subject": "A step of wet etching: the Ge–N bond of Ge(OH)₃–NHGeH₃, attacked in water by H₃O⁺ (hydrolysis), with 3 further water molecules", "context": "The cluster is a free molecule that stands for one site of germanium oxynitride, with no lattice to hold it. The etchant is met in acid baths. Clusters and etchants are crossed systematically, so this needn't be a workable etch, and one step's rate isn't a film's etch rate.", "cluster_smiles": "[OH][Ge:1]([OH])([OH])[NH:2][GeH3]", "etchant_smiles": "[OH3+:3]", "numbered_atoms": "1 is the centre, 2 leaves it, and 3 or an atom like it attacks. Protons on N, O, S and halogens are free to move, so the names are of the starting forms.", "total_charge": 1, "method": {"search": "A learned potential (OrbMol-v2), with a correction for the solvent that we fitted to DFT, searched at random for the complexes, intermediates and saddles, with protons passing directly or by way of the other molecules. It kept only paths on which the named etchant breaks the named bond, though a water may bind the centre too, and which leave the cluster's other bonds whole. So an attack by another of the molecules, on another bond or on a capping group may be faster. Most of that search ran on a quicker network that we taught to copy the potential, which then refined the lowest. All structures are closed shells, so no path by way of radicals, or of the solid's own electrons and holes, was searched.", "structures_and_vibrations": "B3LYP-D4 in PySCF, in a C-PCM continuum of water with SMD's radii (but at least 2 Å for metals), then converged the lowest candidates, followed each saddle downhill to both its ends by relaxations in short steps, and gave the vibrations, by differences of its forces. Its basis is def2-SVP on H to F, and def2-TZVP on heavier atoms without the main groups' f functions, with diffuse functions on N, chalcogens and halogens. Every structure, vibration and energy here is from DFT or beyond. ", "energies": "Final energies are single points by PySCF, in the def2-TZVPD basis with density fitting, in SMD's continuum of water at 25 °C, with SMD18's radii for Br and I and at least 2 Å for each metal. Elements past Kr have def2's scalar-relativistic core potentials, and there is no other relativity, no spin–orbit coupling and no counterpoise correction. The second continuum is C-PCM, with 1.2 times the van der Waals radii (1.32 Å for H, and at least 2.4 Å for metals) and no surface tensions. The values in a vacuum are on the same structures. There most ions with two or more negative charges don't bind their last electrons, which only the basis holds in. CCSD(T) is a composite estimate of its basis limit in a vacuum, with ωB97M-V's solvation energy added: Hartree–Fock in quadruple zeta, MP2's correlation extrapolated from triple and quadruple zeta (both by PySCF), and Psi4's DLPNO-CCSD(T) less its local MP2 in triple zeta, with its normal cut-offs, but for a tight one on pairs and looser ones on triples. The bases are jun-cc-pV(n+d)Z for H, B to F and Al to Cl, cc-pwCVnZ for the d block, and aug-cc-pwCVnZ less its highest diffuse shell for the heavier p block, with core potentials from Cu on. The d block's outer cores and the heavier p block's d shells are correlated, and other cores are frozen. On 14 small reactions of ours, the local approximation was 0.014 eV (0.6% of their mean size) from canonical CCSD(T) on average, and at most 0.04 eV (3%), and bound every complex a little too weakly.", "charges_and_bond_orders": "Charges, Wiberg's bond orders (both in intrinsic atomic orbitals) and frontier levels are ωB97M-V's in SMD. Atoms are numbered by their lines in that point's own structure, and angles are in degrees.", "free_energies": "A free energy adds to each method's energy the zero-point and thermal terms of a rigid rotor and harmonic oscillator, with Grimme's free-rotor entropy for soft modes, at 1 mol/L. Each state is the lowest arrangement that was found for it, with no symmetry number or entropy of conformers, so values are for one bond. Changes of conformer and of hydrogen bonds, the moves of protons away from an intermediate's centre or within the reactants' and products' complexes, and a metal's uptake of water are all taken to be fast.", "barriers_and_rates": "The barrier is the largest rise in free energy along the path, from the separate reactants, their complex, or any intermediate that is reached before that rise's top. B3LYP-D4, with estimated thermal terms, judges which minima off the path are so reached. But where such a minimum seemed deep enough to raise the barrier, and its way in lay within about 30 kJ/mol of that top, ωB97M-V at 25 °C settles it for all methods. Every method's barrier is along the path that is lowest by ωB97M-V, which needn't be its own lowest. Rates are Eyring's, with no tunnelling or recrossing. The continuum is that of pure water at 25 °C at every temperature, which is a rough stand-in for a hot or concentrated bath, and its own entropy is counted in the energy. Bringing molecules together costs a gas's entropy here, so a barrier from the separate reactants probably grows too fast with temperature, by roughly 15 kJ/mol in 100 K, and these rates give no reliable activation energy."}, "known_errors": "These calculations missed their check against measurements, in every method. On 31 measured rates of molecules in water, ωB97M-V's barriers are 13 kJ/mol (17%) off on average, which is over a hundredfold in rate. It orders 49 of 53 clearly different pairs of molecules' rates rightly, but its differences are about as far off as the measured ones are large. Against 19 etch rates of Si, Ge and their compounds, each taken as one site's barrier, it's 27 kJ/mol (30%) off, and orders only 16 of 21 clear pairs rightly, so it doesn't predict selectivities. Its 22 activation energies are 30 kJ/mol (51%) too low on average. No molecule tested an oxidation, fluoride's attack on Si, or any bond of Si or Ge but Si–O, and nothing tested HfO₂, ZrO₂, a low-k film or any III–V compound but AlN. Water's own path also runs in such a bath, so a barrier above water's doesn't mean that this etchant slows the step. In our own tests, three new searches in place of the one, with an earlier and less thorough way of following them up, moved 102 barriers by 4 kJ/mol (6%) on average, 13 of them by over 10, and by at most 26. Converging and vibrating the structures again in a triple-zeta basis on every atom moved 21 smaller cases' barriers by 1.2 kJ/mol (1.4%) on average, and by at most 4. The forces leave out the grid's response. Adding it, on a finer grid, moved 34 structures' free energies by 0.3 kJ/mol on average (0.4% of a typical barrier), and by at most 3.", "separate_reactants": {"about": "The zero of every level is the cluster alone at 1 mol/L, and the etchant together with its waters at 1 mol/L, each in the continuum.", "cluster": {"centre": "Ge2", "centre's_charge": 1.73, "centre's_neighbours": [{"atoms": "Ge2–N5", "group": "NH(Ge), which leaves", "length_ang": 1.799, "bond_order": 0.89, "charge": -1.09, "hydrogen_bonds_accepted": 0}, {"atoms": "Ge2–O1", "group": "OH", "length_ang": 1.791, "bond_order": 0.75, "charge": -0.88, "hydrogen_bonds_accepted": 0, "angle_from_the_leaving_atom": 118}, {"atoms": "Ge2–O3", "group": "OH", "length_ang": 1.788, "bond_order": 0.75, "charge": -0.88, "hydrogen_bonds_accepted": 0, "angle_from_the_leaving_atom": 105}, {"atoms": "Ge2–O4", "group": "OH", "length_ang": 1.788, "bond_order": 0.75, "charge": -0.88, "hydrogen_bonds_accepted": 0, "angle_from_the_leaving_atom": 115}], "highest_filled_eV": -9.652, "lowest_empty_eV": 0.614}, "etchant_with_its_waters": {"molecules": "H₃O⁺ + 3 H₂O", "highest_filled_eV": -12.24, "imaginary_modes_counted_as_real_per_cm": ["30i"]}}, "mechanism": "associative: the centre takes a new group, and the bond breaks afterwards", "lowest_path_found": [{"point": "the reactants' complex", "molecules": "Ge₂H₈NO₃⁺ + 4 H₂O", "free_energy_at_25_C_kJ_per_mol": {"ωB97M-V": -9.2, "PBE0-D3(BJ)": -14.9, "r²SCAN-D4": -13.3, "LC-ωPBE-D3(BJ)": -5.8, "ωB97M-V in C-PCM": -0.6}, "energy_without_thermal_terms_by_ωB97M-V_kJ_per_mol": -87.5, "centre": "Ge2", "centre's_charge": 1.77, "centre's_neighbours": [{"atoms": "Ge2–N5", "group": "NH₂(Ge), which leaves", "length_ang": 1.925, "bond_order": 0.61, "charge": -0.88, "hydrogen_bonds_accepted": 0}, {"atoms": "Ge2–O1", "group": "OH", "length_ang": 1.764, "bond_order": 0.81, "charge": -0.85, "hydrogen_bonds_accepted": 0, "angle_from_the_leaving_atom": 109}, {"atoms": "Ge2–O3", "group": "OH", "length_ang": 1.758, "bond_order": 0.82, "charge": -0.88, "hydrogen_bonds_accepted": 0, "angle_from_the_leaving_atom": 107}, {"atoms": "Ge2–O4", "group": "OH", "length_ang": 1.755, "bond_order": 0.84, "charge": -0.87, "hydrogen_bonds_accepted": 0, "angle_from_the_leaving_atom": 109}]}, {"point": "saddle 1", "what": "Between the two ends of its descents, Ge2–O9 forms.", "unstable_mode_per_cm": "94i", "that_mode_mostly_changes": ["Ge2–O9"], "free_energy_at_25_C_kJ_per_mol": {"ωB97M-V": -0.2, "PBE0-D3(BJ)": 4.1, "r²SCAN-D4": -0.3, "LC-ωPBE-D3(BJ)": 8.3, "ωB97M-V in C-PCM": 5.2}, "energy_without_thermal_terms_by_ωB97M-V_kJ_per_mol": -79.0, "centre": "Ge2", "centre's_charge": 1.74, "centre's_neighbours": [{"atoms": "Ge2–N5", "group": "NH₂(Ge), which leaves", "length_ang": 1.928, "bond_order": 0.62, "charge": -0.86, "hydrogen_bonds_accepted": 0}, {"atoms": "Ge2–O1", "group": "OH", "length_ang": 1.761, "bond_order": 0.83, "charge": -0.87, "hydrogen_bonds_accepted": 0, "angle_from_the_leaving_atom": 101}, {"atoms": "Ge2–O3", "group": "OH", "length_ang": 1.781, "bond_order": 0.76, "charge": -0.84, "hydrogen_bonds_accepted": 1, "angle_from_the_leaving_atom": 99}, {"atoms": "Ge2–O4", "group": "OH", "length_ang": 1.76, "bond_order": 0.82, "charge": -0.87, "hydrogen_bonds_accepted": 0, "angle_from_the_leaving_atom": 103}, {"atoms": "Ge2–O9", "group": "OH₂", "length_ang": 2.825, "bond_order": 0.08, "charge": -0.79, "hydrogen_bonds_accepted": 0, "angle_from_the_leaving_atom": 169}]}, {"point": "intermediate 1", "what": "an adduct", "molecules": "Ge₂H₁₀NO₄⁺ + 3 H₂O", "free_energy_at_25_C_kJ_per_mol": {"ωB97M-V": -15.0, "PBE0-D3(BJ)": -8.9, "r²SCAN-D4": -18.5, "LC-ωPBE-D3(BJ)": -7.0, "ωB97M-V in C-PCM": -11.9}, "energy_without_thermal_terms_by_ωB97M-V_kJ_per_mol": -99.9, "centre": "Ge2", "centre's_charge": 1.71, "centre's_neighbours": [{"atoms": "Ge2–N5", "group": "NH₂(Ge), which leaves", "length_ang": 1.999, "bond_order": 0.52, "charge": -0.86, "hydrogen_bonds_accepted": 0}, {"atoms": "Ge2–O1", "group": "OH", "length_ang": 1.781, "bond_order": 0.77, "charge": -0.88, "hydrogen_bonds_accepted": 0, "angle_from_the_leaving_atom": 90}, {"atoms": "Ge2–O3", "group": "OH", "length_ang": 1.793, "bond_order": 0.74, "charge": -0.88, "hydrogen_bonds_accepted": 0, "angle_from_the_leaving_atom": 90}, {"atoms": "Ge2–O4", "group": "OH", "length_ang": 1.793, "bond_order": 0.75, "charge": -0.88, "hydrogen_bonds_accepted": 0, "angle_from_the_leaving_atom": 90}, {"atoms": "Ge2–O9", "group": "OH₂", "length_ang": 2.058, "bond_order": 0.39, "charge": -0.7, "hydrogen_bonds_accepted": 0, "angle_from_the_leaving_atom": 177}]}, {"point": "saddle 2", "what": "Between the two ends of its descents, H18 moves from O4 to O7.", "unstable_mode_per_cm": "558i", "that_mode_mostly_changes": ["O4–H18", "O7–H18"], "free_energy_at_25_C_kJ_per_mol": {"ωB97M-V": -1.0, "PBE0-D3(BJ)": -4.4, "r²SCAN-D4": -15.6, "LC-ωPBE-D3(BJ)": 2.2, "ωB97M-V in C-PCM": 2.6}, "energy_without_thermal_terms_by_ωB97M-V_kJ_per_mol": -80.5, "note": "By ωB97M-V, with the thermal terms, it lies under a neighbouring minimum, and so is no barrier from that side.", "centre": "Ge2", "centre's_charge": 1.72, "centre's_neighbours": [{"atoms": "Ge2–N5", "group": "NH₂(Ge), which leaves", "length_ang": 2.047, "bond_order": 0.5, "charge": -0.86, "hydrogen_bonds_accepted": 0}, {"atoms": "Ge2–O1", "group": "OH", "length_ang": 1.81, "bond_order": 0.71, "charge": -0.84, "hydrogen_bonds_accepted": 1, "angle_from_the_leaving_atom": 93}, {"atoms": "Ge2–O3", "group": "OH", "length_ang": 1.797, "bond_order": 0.74, "charge": -0.87, "hydrogen_bonds_accepted": 0, "angle_from_the_leaving_atom": 86}, {"atoms": "Ge2–O4", "group": "OH", "length_ang": 1.932, "bond_order": 0.51, "charge": -0.76, "hydrogen_bonds_accepted": 1, "angle_from_the_leaving_atom": 178}, {"atoms": "Ge2–O8", "group": "OH", "length_ang": 1.805, "bond_order": 0.71, "charge": -0.83, "hydrogen_bonds_accepted": 1, "angle_from_the_leaving_atom": 93}], "other_changing_bonds": [{"atoms": "O4–H18", "length_ang": 1.222, "bond_order": 0.41}, {"atoms": "O7–H18", "length_ang": 1.197, "bond_order": 0.43}]}, {"point": "intermediate 2", "what": "an adduct", "molecules": "Ge₂H₉NO₄ + H₃O⁺ + 2 H₂O", "free_energy_at_25_C_kJ_per_mol": {"ωB97M-V": 8.8, "PBE0-D3(BJ)": 5.9, "r²SCAN-D4": -5.4, "LC-ωPBE-D3(BJ)": 12.2, "ωB97M-V in C-PCM": 12.9}, "energy_without_thermal_terms_by_ωB97M-V_kJ_per_mol": -83.0, "centre": "Ge2", "centre's_charge": 1.7, "centre's_neighbours": [{"atoms": "Ge2–N5", "group": "NH₂(Ge), which leaves", "length_ang": 2.051, "bond_order": 0.48, "charge": -0.86, "hydrogen_bonds_accepted": 0}, {"atoms": "Ge2–O1", "group": "OH", "length_ang": 1.871, "bond_order": 0.61, "charge": -0.86, "hydrogen_bonds_accepted": 1, "angle_from_the_leaving_atom": 175}, {"atoms": "Ge2–O3", "group": "OH", "length_ang": 1.819, "bond_order": 0.68, "charge": -0.84, "hydrogen_bonds_accepted": 1, "angle_from_the_leaving_atom": 85}, {"atoms": "Ge2–O4", "group": "OH", "length_ang": 1.803, "bond_order": 0.74, "charge": -0.88, "hydrogen_bonds_accepted": 0, "angle_from_the_leaving_atom": 86}, {"atoms": "Ge2–O9", "group": "OH", "length_ang": 1.836, "bond_order": 0.65, "charge": -0.83, "hydrogen_bonds_accepted": 1, "angle_from_the_leaving_atom": 91}]}, {"point": "saddle 3", "what": "Between the two ends of its descents, Ge2–N5 breaks, H11 moves from O1 to N5 and H18 moves from O7 to O1.", "unstable_mode_per_cm": "126i", "that_mode_mostly_changes": ["N5–H11"], "free_energy_at_25_C_kJ_per_mol": {"ωB97M-V": 33.1, "PBE0-D3(BJ)": 28.6, "r²SCAN-D4": 22.9, "LC-ωPBE-D3(BJ)": 37.2, "ωB97M-V in C-PCM": 42.6}, "energy_without_thermal_terms_by_ωB97M-V_kJ_per_mol": -47.4, "centre": "Ge2", "centre's_charge": 1.78, "centre's_neighbours": [{"atoms": "Ge2–N5", "group": "NH₂(Ge), which leaves", "length_ang": 3.016, "bond_order": 0.07, "charge": -0.95, "hydrogen_bonds_accepted": 1}, {"atoms": "Ge2–O1", "group": "OH", "length_ang": 1.787, "bond_order": 0.73, "charge": -0.81, "hydrogen_bonds_accepted": 1, "angle_from_the_leaving_atom": 69}, {"atoms": "Ge2–O3", "group": "OH", "length_ang": 1.769, "bond_order": 0.8, "charge": -0.85, "hydrogen_bonds_accepted": 0, "angle_from_the_leaving_atom": 80}, {"atoms": "Ge2–O4", "group": "OH", "length_ang": 1.785, "bond_order": 0.74, "charge": -0.83, "hydrogen_bonds_accepted": 1, "angle_from_the_leaving_atom": 80}, {"atoms": "Ge2–O9", "group": "OH", "length_ang": 1.78, "bond_order": 0.76, "charge": -0.83, "hydrogen_bonds_accepted": 1, "angle_from_the_leaving_atom": 169}], "other_changing_bonds": [{"atoms": "N5–H11", "length_ang": 2.122, "bond_order": 0.04}]}, {"point": "the products' complex", "molecules": "GeH₄O₄ + GeH₆N⁺ + 3 H₂O", "free_energy_at_25_C_kJ_per_mol": {"ωB97M-V": -41.6, "PBE0-D3(BJ)": -43.6, "r²SCAN-D4": -45.6, "LC-ωPBE-D3(BJ)": -39.2, "ωB97M-V in C-PCM": -37.0}, "energy_without_thermal_terms_by_ωB97M-V_kJ_per_mol": -118.8, "centre": "Ge2", "centre's_charge": 1.78, "centre's_neighbours": [{"atoms": "Ge2–N5", "group": "NH₃(Ge), which leaves", "length_ang": 3.788, "bond_order": 0, "charge": -0.73, "hydrogen_bonds_accepted": 0}, {"atoms": "Ge2–O1", "group": "OH", "length_ang": 1.775, "bond_order": 0.78, "charge": -0.87, "hydrogen_bonds_accepted": 0}, {"atoms": "Ge2–O3", "group": "OH", "length_ang": 1.775, "bond_order": 0.76, "charge": -0.86, "hydrogen_bonds_accepted": 1}, {"atoms": "Ge2–O4", "group": "OH", "length_ang": 1.771, "bond_order": 0.78, "charge": -0.87, "hydrogen_bonds_accepted": 1}, {"atoms": "Ge2–O10", "group": "OH", "length_ang": 1.776, "bond_order": 0.78, "charge": -0.87, "hydrogen_bonds_accepted": 0}]}], "barrier": {"at_25_C_kJ_per_mol": {"ωB97M-V": 48.1, "PBE0-D3(BJ)": 43.5, "r²SCAN-D4": 41.4, "LC-ωPBE-D3(BJ)": 44.3, "ωB97M-V in C-PCM": 54.5}, "range_over_the_methods_kJ_per_mol": 13.1, "that_range_as_percent_of_ωB97M-V's_barrier": 27, "by_ωB97M-V_it_runs": "from intermediate 1 to saddle 3", "its_parts_by_ωB97M-V_kJ_per_mol": {"energy_in_a_vacuum": 66.5, "the_continuum": -14.0, "zero_point_energy": -6.5, "thermal_enthalpy": -3.2, "minus_T_times_entropy": 5.3}, "the_same_rise_by_the_structures'_B3LYP-D4_kJ_per_mol": 44.1}, "rates": [{"celsius": 25, "barrier_by_ωB97M-V_kJ_per_mol": 48.1, "log10_of_the_rate_per_second_with_1_mol_per_L_of_etchant": {"ωB97M-V": 4.4, "PBE0-D3(BJ)": 5.2, "r²SCAN-D4": 5.5, "LC-ωPBE-D3(BJ)": 5.0, "ωB97M-V in C-PCM": 3.3}, "log10_of_the_dilute_rate_constant_from_the_separate_reactants_by_ωB97M-V_L_per_mol_s": 7.0}, {"celsius": 80, "barrier_by_ωB97M-V_kJ_per_mol": 49.1, "log10_of_the_rate_per_second_with_1_mol_per_L_of_etchant": {"ωB97M-V": 5.6, "PBE0-D3(BJ)": 6.3, "r²SCAN-D4": 6.6, "LC-ωPBE-D3(BJ)": 5.5, "ωB97M-V in C-PCM": 4.7}}, {"celsius": 160, "barrier_by_ωB97M-V_kJ_per_mol": 63.8, "log10_of_the_rate_per_second_with_1_mol_per_L_of_etchant": {"ωB97M-V": 5.3, "PBE0-D3(BJ)": 5.8, "r²SCAN-D4": 6.5, "LC-ωPBE-D3(BJ)": 4.8, "ωB97M-V in C-PCM": 4.1}}], "net_reaction": {"about": "That bond's reaction with the neutral reagent, between separate molecules in the continuum with no explicit water, each at 1 mol/L but for water, which is pure. Against eight measured equilibria, ωB97M-V's net reactions are 28 kJ/mol (109%) too favourable for the four in which HF replaces a borate's OH, and 6 (47%) off on average for the rest.", "smiles": "O + [OH][Ge]([OH])([OH])[NH][GeH3] >> [NH2][GeH3] + [OH][Ge]([OH])([OH])[OH]", "free_energy_at_25_C_kJ_per_mol": {"ωB97M-V": -14.5, "PBE0-D3(BJ)": -13.8, "r²SCAN-D4": -19.2, "LC-ωPBE-D3(BJ)": -10.8, "CCSD(T)": -12.8, "ωB97M-V in C-PCM": -17.0}, "energy_without_thermal_terms_by_ωB97M-V_kJ_per_mol": -2.9}, "other_saddles_or_held_points": {"about": "These are the structures' own B3LYP-D4 energies, with no thermal terms, above the reactants' complex. None is on the paths above.", "list": [{"between": ["the products' complex", "intermediate 1"], "is_a_saddle": true, "energy_kJ_per_mol": 68.9, "changing_bonds_ang": ["Ge–N 2.97", "O–H 1.03", "O–H 1.51"]}]}, "starts_in_the_search": 9409, "series": ["Ge(OH)₃ bound to a bridge or a halogen, in which what changes is the group that leaves", "Ge(OH)₃–NHGeH₃ with each etchant"], "structures_ang": {"the separate cluster": ["O -1.308 0.657 2.060", "Ge -0.188 0.834 0.674", "O -1.070 1.335 -0.799", "O 0.800 2.167 1.340", "N 0.746 -0.618 0.169", "Ge 0.477 -1.714 -1.323", "H -1.903 -0.102 1.950", "H -1.661 2.088 -0.641", "H 1.546 2.388 0.760", "H 1.290 -1.045 0.919", "H 1.570 -2.789 -1.235", "H 0.629 -0.851 -2.586", "H -0.927 -2.350 -1.288"], "the reactants' complex": ["O 0.579 3.482 0.455", "Ge 0.160 1.805 0.099", "O -1.100 1.259 1.197", "O -0.192 1.814 -1.621", "N 1.697 0.691 0.414", "Ge 2.392 0.499 2.250", "O 0.681 -1.829 -0.388", "O -1.686 -1.348 0.855", "O -0.537 -0.698 -2.539", "O -3.031 -1.255 -1.490", "H 0.714 3.646 1.404", "H -1.322 0.291 1.105", "H -0.323 0.903 -2.003", "H 2.460 1.022 -0.192", "H 3.751 -0.166 2.041", "H 2.459 1.931 2.780", "H 1.349 -0.381 2.933", "H -0.135 -1.840 0.170", "H 1.097 -2.699 -0.294", "H 0.001 -1.224 -1.897", "H -2.137 -1.831 1.565", "H -2.295 -1.361 0.069", "H -0.219 -0.931 -3.425", "H 1.451 -0.272 0.079", "H -2.216 -1.034 -1.998", "H -3.597 -0.472 -1.567"], "saddle 1": ["O -1.494 0.146 1.981", "Ge -0.434 0.514 0.625", "O 1.319 0.432 0.927", "O -1.001 -0.034 -0.948", "N -0.632 2.429 0.506", "Ge 0.028 3.368 -1.107", "O 0.729 -1.909 -1.858", "O 2.688 -0.033 -1.552", "O 0.363 -2.179 0.922", "O -2.199 -2.509 2.004", "H -1.777 -0.803 2.016", "H 1.513 -0.483 1.208", "H -0.429 -0.743 -1.346", "H -1.630 2.658 0.613", "H -0.003 4.835 -0.683", "H 1.425 2.791 -1.316", "H -0.989 2.992 -2.181", "H -0.170 2.845 1.327", "H 0.655 -2.316 -2.735", "H 1.530 -1.328 -1.882", "H 2.316 0.251 -0.690", "H 3.587 -0.335 -1.350", "H 0.434 -2.394 -0.028", "H -0.503 -2.521 1.222", "H -2.353 -2.938 2.861", "H -2.972 -2.735 1.463"], "intermediate 1": ["O -0.658 0.718 0.671", "Ge 0.802 -0.291 0.826", "O 0.699 -2.071 0.646", "O 2.381 0.490 1.158", "N 0.472 -0.479 2.790", "Ge -1.344 -0.843 3.396", "O 1.155 2.338 -1.996", "O -0.797 -1.094 -2.698", "O 1.226 -0.167 -1.184", "O -1.447 1.487 -1.893", "H -0.901 0.989 -0.245", "H 0.919 -2.373 -0.249", "H 2.895 0.654 0.352", "H 1.091 -1.218 3.143", "H -1.945 -1.778 2.347", "H -2.017 0.526 3.467", "H -1.169 -1.505 4.766", "H 1.499 2.507 -2.887", "H 0.178 2.272 -2.100", "H 0.790 0.382 3.251", "H -0.599 -1.359 -3.611", "H -1.303 -1.831 -2.320", "H 0.521 -0.577 -1.757", "H 1.309 0.784 -1.510", "H -1.416 0.606 -2.326", "H -2.341 1.833 -2.037"], "saddle 2": ["O -0.765 -1.419 -0.717", "Ge 0.022 -0.513 0.637", "O 0.517 -1.383 2.130", "O 1.743 -0.798 -0.190", "N -1.766 -0.188 1.581", "Ge -1.752 0.496 3.408", "O 2.107 0.088 -2.411", "O 0.326 1.253 0.414", "O -0.137 -0.949 -3.348", "O 1.548 2.563 -1.666", "H -1.724 -1.527 -0.616", "H 1.452 -1.642 2.112", "H 1.994 -1.736 -0.211", "H -2.344 0.432 1.000", "H -0.561 1.452 3.470", "H -1.605 -0.741 4.291", "H -3.101 1.203 3.572", "H 1.945 -0.355 -1.311", "H 1.316 -0.270 -2.913", "H -2.271 -1.082 1.602", "H -0.364 1.821 0.788", "H 1.059 2.175 -0.900", "H -0.041 -1.795 -3.811", "H -0.418 -1.182 -2.429", "H 1.941 1.070 -2.293", "H 0.878 3.028 -2.190"], "intermediate 2": ["O -1.484 -1.226 1.342", "Ge 0.193 -0.477 0.987", "O -0.611 1.044 0.397", "O 0.855 -0.672 2.653", "N 1.947 0.489 0.542", "Ge 2.151 2.325 1.143", "O -0.506 1.197 -2.331", "O -0.969 -1.328 -2.287", "O 0.571 -1.784 -0.245", "O -3.040 -1.472 -0.824", "H -1.411 -2.114 1.726", "H -1.569 1.006 0.552", "H 0.191 -1.063 3.243", "H 2.072 0.486 -0.477", "H 1.562 3.178 0.020", "H 1.385 2.425 2.462", "H 3.661 2.524 1.316", "H 0.376 1.443 -2.651", "H -2.539 -1.357 0.035", "H 2.723 -0.069 0.916", "H -0.779 -0.325 -2.421", "H -0.305 -1.603 -1.565", "H 1.504 -1.822 -0.511", "H -0.467 1.279 -1.344", "H -3.632 -0.706 -0.889", "H -1.881 -1.376 -1.792"], "saddle 3": ["O 0.539 -1.040 -1.043", "Ge 1.522 -0.377 0.294", "O 2.484 -1.556 1.196", "O 0.643 0.793 1.317", "N -0.667 -2.157 1.360", "Ge -2.389 -1.387 1.372", "O -0.644 0.990 -2.237", "O -1.399 2.072 -0.060", "O 2.677 0.600 -0.645", "O 1.602 2.107 -2.688", "H -0.101 -1.646 -0.619", "H 1.930 -2.189 1.682", "H 0.276 0.396 2.125", "H -0.303 -2.198 2.317", "H -3.427 -2.333 2.011", "H -2.270 -0.087 2.180", "H -2.752 -1.105 -0.094", "H -0.283 0.122 -1.874", "H -0.702 -3.128 1.036", "H -1.032 1.463 -1.400", "H -0.719 1.656 0.524", "H -2.249 1.729 0.256", "H 3.337 1.050 -0.093", "H 1.629 3.053 -2.475", "H 2.087 1.655 -1.955", "H 0.211 1.517 -2.488"], "the products' complex": ["O -2.801 -1.129 1.759", "Ge -1.392 -1.372 0.707", "O -0.081 -0.772 1.743", "O -1.499 -0.522 -0.843", "N 1.197 -0.344 -1.860", "Ge 1.652 1.558 -1.943", "O 2.347 -1.318 0.618", "O -0.287 2.003 1.900", "O -1.769 2.102 -0.403", "O -1.153 -3.049 0.174", "H -3.638 -1.357 1.323", "H 0.815 -0.972 1.367", "H -1.652 0.459 -0.712", "H 0.187 -0.466 -1.640", "H 0.663 2.133 -2.954", "H 3.107 1.567 -2.409", "H 1.446 2.034 -0.508", "H 3.082 -0.783 0.956", "H 1.724 -0.805 -1.093", "H 2.631 -2.239 0.734", "H -0.176 1.025 1.937", "H -0.763 2.233 2.712", "H -2.681 2.358 -0.199", "H -1.282 2.161 0.458", "H -1.077 -3.672 0.915", "H 1.402 -0.831 -2.739"]}, "run_times": ["search by a learned potential (OrbMol-v2) plus a model of solvation (26 atoms): 503 s on 32 vCPUs (AMD EPYC).", "convergence of saddles, with the descents to their ends, by B3LYP-D4 in C-PCM water, in PySCF, 4 runs (26 atoms): 549 to 690 s each on 8 vCPUs (AMD EPYC).", "relaxation of the lowest candidates by B3LYP-D4 in C-PCM water, in PySCF, 4 runs (26 atoms): 400 to 493 s each on 8 vCPUs (AMD EPYC, Intel Xeon).", "vibrations by B3LYP-D4 in C-PCM water, in PySCF, 8 runs (13 to 26 atoms): 156 to 1,089 s each on 16 vCPUs (AMD EPYC, Intel Xeon).", "def2-TZVPD single points in PySCF, in four functionals in SMD water, and in ωB97M-V also in C-PCM and a vacuum, 13 runs (3 to 26 atoms): 18 to 1,492 s each on 4 vCPUs (AMD EPYC, Intel Xeon).", "search by a learned potential (OrbMol-v2) plus a model of solvation, 2 runs (13 atoms): 124 to 310 s each on 16 vCPUs (AMD EPYC).", "relaxation of the lowest candidates by B3LYP-D4 in C-PCM water, in PySCF, 5 runs (3 to 13 atoms): 17 to 240 s each on 4 vCPUs (AMD EPYC, Intel Xeon).", "vibrations by B3LYP-D4 in C-PCM water, in PySCF, 4 runs (3 to 13 atoms): 7 to 149 s each on 4 vCPUs (AMD EPYC, Intel Xeon).", "search by a learned potential (OrbMol-v2) plus a model of solvation, 3 runs (3 to 9 atoms): 10 to 198 s each on 4 vCPUs (AMD EPYC, Intel Xeon)."]}